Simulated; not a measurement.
{"formula": "InAlAs2", "space_group": "I-42d", "property": "infrared spectrum", "method": {"name": "r²SCAN+rVV10, from the harmonic vibrations at Γ and the Born charges, with the response to a field in r²SCAN", "program": "dft", "known_error": "In our tests of r²SCAN on 200 measured infrared and Raman lines of 41 crystals, half of the frequencies were within 1.6% and nine in ten within 7%, soft ones worst, but no intensity was compared with a measurement."}, "notes": ["By symmetry, the optical modes are A1 + 3B1, seen in Raman spectra alone; 3B2 + 6E, seen in both Raman and infrared spectra; and 2A2, seen in neither.", "The lines are at their harmonic, transverse frequencies. Stability away from Γ wasn't calculated. Only some are described one by one, mostly the strongest. Intensities are areas, averaged over directions and for a mole of the formula as it's written. A relative one has the largest as 100, and is null where symmetry forbids the line. Brackets give the direction of the field that is absorbed. Only the main shares of the kinetic energy are given. A line with no motion named may still stretch bonds.", "The remaining notes are on the crystal's structure and ground state.", "The gap in r²SCAN+rVV10 is typically 20 to 30% too narrow, by our tests."], "structure": {"cell": {"a": 5.871, "c": 11.693}, "sites": [["In", "4a", 0, 0, 0], ["Al", "4b", 0, 0, 0.5], ["As", "8d", 0.2761, 0.25, 0.125]], "relaxed_in": "r²SCAN+rVV10", "starting_structure": "a calculated one from the Alexandria database"}, "values": {"infrared_active_lines": 9, "strongest_line_cm-1": 348, "its_intensity_km_per_mol": 523, "total_intensity_km_per_mol": 1120, "highest_polar_longitudinal_frequency_cm-1": 376, "lines": [{"frequency_cm-1": 66, "symmetry": "E (⊥ c)", "relative_intensity": 0, "raman_active": true, "kinetic_energy": "In 60%, As 36%"}, {"frequency_cm-1": 117, "symmetry": "E (⊥ c)", "relative_intensity": 3, "raman_active": true, "kinetic_energy": "As 63%, Al 20%, In 17%"}, {"frequency_cm-1": 195, "symmetry": "E (⊥ c)", "relative_intensity": 16, "raman_active": true, "kinetic_energy": "In 50%, As 43%"}, {"frequency_cm-1": 215, "symmetry": "E (⊥ c)", "relative_intensity": 14, "raman_active": true, "kinetic_energy": "As 66%, In 34%"}, {"frequency_cm-1": 220, "symmetry": "B2 (∥ c)", "relative_intensity": 17, "raman_active": true, "kinetic_energy": "As 72%, In 27%"}, {"frequency_cm-1": 329, "symmetry": "E (⊥ c)", "relative_intensity": 9, "raman_active": true, "kinetic_energy": "Al 82%, As 18%", "motion": "stretches Al–As"}, {"frequency_cm-1": 348, "symmetry": "E (⊥ c)", "relative_intensity": 100, "raman_active": true, "kinetic_energy": "Al 77%, As 23%", "motion": "stretches Al–As"}, {"frequency_cm-1": 356, "symmetry": "B2 (∥ c)", "relative_intensity": 52, "raman_active": true, "kinetic_energy": "Al 71%, As 28%", "motion": "stretches Al–As"}, {"frequency_cm-1": 359, "symmetry": "B1", "relative_intensity": null, "raman_active": true, "kinetic_energy": "Al 89%", "motion": "stretches Al–As"}], "all_absorbing_lines_cm-1": [66, 93, 117, 195, 215, 220, 329, 348, 356], "their_relative_intensities": [0, 2, 3, 16, 14, 17, 9, 100, 52]}, "ground_state": {"method": "r²SCAN+rVV10", "program": "dft", "energy_above_hull_meV_per_atom": 0, "magnetic_order": "none"}, "notes_on_the_results": {"notes": ["The Born charges, as means over directions and each element's atoms, are 2.51 for In, 2.19 for Al and −2.35 for As.", "The remaining notes are on the crystal's structure and ground state.", "An estimate puts this formula's other structure higher. It rests on a stored DFT result in the DFT code's r²SCAN, shifted by a fit to the scale of the DFT code's r²SCAN+rVV10. Only the shift depends on a structure that a learned potential relaxed."]}, "run_times": {"this_property": ["r²SCAN+rVV10 finite-difference Γ-point phonons with their ground state (8 atoms, 147 k-points): 80 s on 16 vCPUs (AMD EPYC).", "r²SCAN DFPT permittivity and Born charges with their ground state (8 atoms, 147 k-points, 1,120-point k-mesh for the field's response in a reduced basis): 9.2 min on 16 vCPUs (AMD EPYC).", "Together these used 2.8 vCPU-hours."]}}